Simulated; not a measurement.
{"step": "SiFCH3* → SiCH3* + F*", "face": "CoSi₂(111)", "about": "Part of a network of reactions for the thermal atomic layer deposition of CoSi2 on itself. The slab was cut from the crystal at rev-vdW-DF2's lattice (a = 5.349 Å), and is 10.7 Å thick, with its lowest 50% of atoms held and Si outermost. In rev-vdW-DF2 it had the lowest surface energy of 18 endings of 9 low-index faces that aren't polar, each in its smallest cell, at chemical potentials midway between those of the film's equilibria with its two neighbouring solids. In rev-vdW-DF2's tests of this slab with Cl, CO and an adatom, a finer k-mesh than the energies' moved an energy of adsorption by up to 0.02 eV (1.6%), a wider cell (where the site was the same) by 0.01 eV (1.2%), and more held layers by 0.09 eV (7.5%), where the percentages are of those energies' mean size.", "method": "Plane-wave PAW DFT in our DFT code. rev-vdW-DF2 made the structures and vibrations, from starts that learned potentials proposed, and r²SCAN+rVV10, optB88-vdW and RPBE are single points on those structures. optB88-vdW is close kin to rev-vdW-DF2, so their agreement shows little, and RPBE has no dispersion, so it binds large fragments too weakly. A star marks what is adsorbed. Each fragment is alone in its cell on a clean face, where a film that grows is crowded and rough. Energies are electronic, with no zero-point energy unless they say so. The slab is Co36Si72, with its lowest 54 atoms held, in a cell of 1.12 nm² by 27.5 Å, with a dipole correction. Its k-mesh is 2×2 shifted for structures and 3×3 shifted for energies, which are extrapolated from a Gaussian smearing of 0.2 eV. Each energy had a search for lower electronic states. rev-vdW-DF2's also tested for a magnet, and the other methods have spin only where it found one. Wavenumbers are with the slab held still, so by the reduced mass the stretch of a bond to one of its atoms is too low, by up to about half where that atom is much the lighter. Reactants and products are each at their lowest found, and apart, from runs that aren't among those timed here. Atoms count as bonded within 1.22 times the sum of their covalent radii plus 0.1 Å, and hollows of different stacking aren't told apart.", "search": "The learned potential PET-MAD began 18 scans and 40 guesses with the bonds half made, and refined the lowest, which it also tried at 24 other places. Another learned potential climbed from 32 copies of the lowest tops. DFT tried 2 of the lowest paths, and a lower one may exist. Moves between sites and conformers are taken to be faster than the step. One calculator jumped between all these structures, which is the likely cause of any warning on its trajectory's energy.", "known_errors": ["Against 15 barriers of small molecules on Ru, Rh, Ir and NiAl, derived from measurements (three are those of functionals that match molecular beams, one of them RPBE), the mean absolute error was 0.41 eV (46% of the mean size) in rev-vdW-DF2, 0.50 (55%) in r²SCAN+rVV10, 0.35 (39%) in optB88-vdW and 0.16 (18%) in RPBE. On average rev-vdW-DF2 put the 7 from the gas 0.56 eV (77%) too low, the 5 splittings on the surface 0.29 eV (31%) too low and the 3 recombinations 0.28 eV (22%) too high. In rev-vdW-DF2, 29 differences between them of over 0.2 eV (0.87 on average) were 58% off, and 86% had the right sign. So rev-vdW-DF2 missed our pass mark (0.2 eV and 25%, with differences under 50% off and 85% right in sign). RPBE met it. Trends between faces are barely tested. No measured case had a halogen, a precursor or a large ligand, or was on Mo or a silicide.", "A random 162 steps were searched again on PET-MAD alone, about three times as hard and from another seed. In rev-vdW-DF2 its top was over 0.1 eV lower (about 14% of a typical barrier) in 24, and that much higher in 11. Only 10 of the lower ones were converged saddles that lead to the products, and those were at most 0.5 eV lower.", "As a test of the program alone, VASP made r²SCAN+rVV10 single points on the same structures for 1099 steps of smaller fragments without spin. Its barriers differed from our DFT code's by a mean 0.004 eV (0.6% of their mean size), and by at most 0.03."], "outcome": "The top is a saddle that was converged on DFT's forces, with a negative curvature along its mode. DFT relaxations from its two sides gave the structures before and after it. Those could stop at 0.05 eV/Å, so either may be a shelf and no true minimum.", "top_above_the_reactants_eV": {"rev-vdW-DF2": 0.8, "r²SCAN+rVV10": 0.86, "optB88-vdW": 0.81, "RPBE": 0.82, "range": "0.06 eV, 7% of their mean size (0.06 eV without RPBE)"}, "reaction_energy_eV": {"rev-vdW-DF2": 0.16, "r²SCAN+rVV10": 0.0, "optB88-vdW": 0.28, "RPBE": 0.01, "range": "0.28 eV, 249% of their mean size (0.28 eV without RPBE)", "signs": "too near zero to tell"}, "rates": {"about": "By transition-state theory, at kT/h over the highest in free energy of the top and the two sides, with no tunnelling, diffusion or count of equivalent paths. Where two fragments meet, a constant is per site, and is to be multiplied by both coverages. The adsorbate's atoms vibrate harmonically on a rigid slab, with imaginary modes and those under 50 cm⁻¹ raised to that, which understates the entropy of what is loosely bound.", "°C": [200, 300, 400], "forward": {"rev-vdW-DF2_zero_point_change_to_the_top_eV": -0.03, "rev-vdW-DF2_prefactor_over_the_top_at_300_°C_per_s": "4.0e+12", "log10_rate_constant_per_s": {"rev-vdW-DF2": [4.3, 5.8, 6.9], "r²SCAN+rVV10": [3.7, 5.3, 6.4], "optB88-vdW": [4.2, 5.7, 6.8], "RPBE": [4.2, 5.7, 6.8], "range": [0.6, 0.5, 0.5], "range_without_RPBE": [0.6, 0.5, 0.5]}}, "backward": {"rev-vdW-DF2_zero_point_change_to_the_top_eV": -0.01, "rev-vdW-DF2_prefactor_over_the_top_at_300_°C_per_s": "2.5e+12", "log10_rate_constant_per_s": {"rev-vdW-DF2": [5.7, 6.9, 7.7], "r²SCAN+rVV10": [3.3, 4.9, 6.1], "optB88-vdW": [6.9, 7.9, 8.5], "RPBE": [3.9, 5.4, 6.5], "range": [3.6, 3.0, 2.4], "range_without_RPBE": [3.6, 3.0, 2.4]}}}, "in_rev-vdW-DF2": {"apart": {"SiFCH3*": "Si to 1 Co and 1 Si", "SiCH3*": "Si to 3 Co and 4 Si", "F*": "F to 1 Si"}, "along_the_path": {"before": {"eV_against_the_top_on_the_structures_mesh": -0.8, "parting_Si5–F6_Å": 1.63, "bonded": "Si to 1 Co and 1 Si"}, "top": {"eV_against_the_top_on_the_structures_mesh": 0.0, "parting_Si5–F6_Å": 2.37, "bonded": "Si to 1 Co and 3 Si; F to 1 Si"}, "after": {"eV_against_the_top_on_the_structures_mesh": -0.12, "parting_Si5–F6_Å": 3.08, "bonded": "Si to 1 Co and 2 Si; F to 1 Si"}}, "at_the_top": {"bonds_to_the_slab_Å": {"Si5–Co(s)": [2.13], "Si5–Si(s)": [2.38, 2.67, 2.89], "F6–Si(s)": [1.72]}, "own_bonds_Å": {"C1–H2": 1.1, "C1–H3": 1.1, "C1–H4": 1.1, "C1–Si5": 1.86}, "bader_charge_e": -0.34, "bader_charges_e": {"C1": -0.74, "H2": 0.05, "H3": 0.06, "H4": 0.05, "Si5": 1.11, "F6": -0.87}, "work_function_eV": {"clean": 5.15, "with_it": 4.5}, "d_band_centre_of_the_bonded_atoms_when_clean_eV": -1.26, "largest_move_of_a_slab_atom_Å": 0.16, "wavenumbers_cm-1": "124i 86 90 130 147 154 198 291 476 717 740 752 1217 1383 1388 2948 3035 3040", "structure_Å": "C1 0.00 0.00 3.25; H2 -0.88 0.61 3.49; H3 0.92 0.56 3.49; H4 -0.03 -0.93 3.83; Si5 -0.03 -0.41 1.43; F6 2.02 -1.56 1.78; Co(s) 0.38 -0.39 -0.66; Si(s) -1.65 -1.57 0.13; Si(s) 0.33 1.84 0.03; Si(s) 2.26 -1.54 0.08"}}, "run_times": ["a search for a fragment's poses with the learned potential PET-MAD (114 atoms): 1,066 s on 16 vCPUs (Intel Xeon).", "a search for a step's saddles with the learned potential PET-MAD (114 atoms): 1,316 s on 16 vCPUs (Intel Xeon).", "rev-vdW-DF2 search for a saddle and its ends in our DFT code, with the learned potential PET-MAD choosing the steps, 2 runs (114 atoms): 482 to 682 s each on 16 vCPUs (AMD EPYC, Intel Xeon).", "rev-vdW-DF2 relaxation of a slab in our DFT code (108 atoms): 32 s on 16 vCPUs (AMD EPYC).", "rev-vdW-DF2 single point on a slab in our DFT code, with a search for lower electronic states, 3 runs (108 to 114 atoms): 19 to 289 s each on 16 vCPUs (AMD EPYC).", "r²SCAN+rVV10 single point on a slab in our DFT code, with a search for lower electronic states, 2 runs (108 to 114 atoms): 115 to 486 s each on 16 vCPUs (AMD EPYC, Intel Xeon).", "optB88-vdW single point on a slab in our DFT code, with a search for lower electronic states, 2 runs (108 to 114 atoms): 45 to 60 s each on 16 vCPUs (AMD EPYC).", "RPBE single point on a slab in our DFT code, with a search for lower electronic states, 2 runs (108 to 114 atoms): 34 to 53 s each on 16 vCPUs (AMD EPYC).", "searches for saddles and their ends with a learned potential, and not DFT (114 atoms): 10 s on one shared H100.", "rev-vdW-DF2 force constants of an adsorbate by finite differences in our DFT code (114 atoms): 784 s on 16 vCPUs (AMD EPYC)."]}